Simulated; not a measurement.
{"material": "amorphous SiO₂/largely crystalline HfO₂ with an oxide layer of 50% Sc and 50% Te", "family": "dipole layers between amorphous silica and largely crystalline hafnia", "design": {"dopant": "Sc", "codopant": "Te", "share": 50}, "added_cations_1e14_per_cm2": {"Sc": 3.63, "Te": 3.63}, "method": "Learned potentials made this structure. NEP89 quenched the two films, and PET-MAD relaxed them, and then, with every mass set to 25 u, melted the middle of the stack at 5000 K, held it at 3200 K for 4.5 ps, cooled it to 1400 K in 9 ps and then to 100 K, and relaxed it. r²SCAN at 500 eV (PAW, Γ point, dipole correction) then relaxed it for up to 12 steps, towards 0.12 eV/Å. Atoms tagged 0 stayed where the potentials put them, and those tagged 2 moved as one body. The undoped stacks' and crystalline oxides' values were calculated beforehand in the DFT code, with the same PAW files. A threshold shift is the vacuum step of a blank, which is the same stack with a layer of HfO₂, less this stack's.", "check_against_measurements": "This method missed its check: for six elements, differences between mean shifts were 0.32 V off, where 0.25 was allowed and predicting no change gives 0.44. That supports a large change's direction, and not its size. The other quantities are unchecked. Measured with Sc alone, in other stacks: −0.05 V for a whole film of its oxide, with fixed charge taken out (Adachi et al., ECS Transactions 11(4), 157, 2007). No measured shift was compared for Te.", "limits": "There is no silicon channel, gate metal or fixed charge, and the layer was put at the interface by hand. The potentials have no explicit long-range electrostatics. PET-MAD's energies favour large dipoles more than r²SCAN's do, so it probably exaggerates differences between layers. The slab's free faces can set its gap. The melt's height is fixed by an assumed volume for each oxide, which the added thickness mostly repeats.", "note": "This is one small glass. Its step scatters from glass to glass by 0.6 to 1.2 V, depending on the layer, so only the mean of many is a prediction. A state's shares are as the DFT code divides it among the atoms, and another division would give other shares.", "zero_of_the_shifts": "The blank only adds HfO₂ to HfO₂, which should shift nothing, yet its vacuum step lies 0.26 ± 0.05 V from that of the stack with no layer, for an unknown cause. So the zero of these shifts is unsure by about that much, and those from the blank were mostly more negative than the measured ones.", "threshold_shift_of_all_cells_V": {"mean": -0.511, "standard_error": 0.065, "cells": 126, "mean_from_the_stack_with_no_layer": -0.248}, "r2SCAN": {"vacuum_step_hafnia_less_silica_eV": -1.11, "slab_gap_eV": 3.829, "highest_filled_state_shares": {"O": 0.92, "Si": 0.0, "Hf": 0.05, "Te": 0.03, "Sc": 0.0}, "lowest_empty_state_shares": {"O": 0.43, "Si": 0.02, "Hf": 0.06, "Te": 0.39, "Sc": 0.11}, "threshold_shift_V": 0.103, "largest_force_left_eV_per_angstrom": 0.401, "dopants": {"Sc": {"effective_coordination_number": 5.09, "oxygen_bond_angstrom": 2.079, "share_of_its_oxygens_on_Si": 0.22, "share_of_its_oxygens_on_Hf": 0.61}, "Te": {"effective_coordination_number": 3.48, "oxygen_bond_angstrom": 1.958, "share_of_its_oxygens_on_Si": 0.21, "share_of_its_oxygens_on_Hf": 0.57}}, "Si_O_Si_bridges": 44, "oxygens_on_one_Si": 8, "O_O_bonds": 0}, "structure_from_the_learned_potentials": {"cell_angstrom": [10.5, 10.5, 29.0], "elements": "O Si O Si O O O O O O Si O Si O O O O Si O Si O O O Si O O Si O O O O Si Si Si O O Si O Si O O O O O O O Si Si Si O Si O Si Si O Si O O O O Si O Si Si O O O O O O Si O O Hf O O Hf Hf Hf Hf O Hf O O Hf O Hf Hf Hf Hf O Hf O O O Hf O O Hf Hf O O O O O O O O O O O Hf Hf O O O O O Hf O Hf Hf O Hf Hf O O O Hf O O O O O O O Hf O O O O O O O Te Te Sc O O Sc O O Sc O O O Te O O O Sc O O O O Te", "tags": "0111001110100100101001000110011000001110001100011101000001111011111110112112122221121222211112211221122221221212112122212112111222211211111212111111111111111111111111", "positions_angstrom": [[3.092, 1.121, 7.396], [8.065, 8.401, 10.475], [5.273, 6.062, 9.671], [3.783, 8.53, 12.735], [2.183, 6.984, 5.605], [3.866, 6.94, 7.646], [1.791, 2.38, 9.156], [7.227, 7.185, 11.155], [2.513, 9.345, 12.052], [9.058, 6.115, 8.314], [1.722, 10.404, 11.114], [5.565, 9.463, 7.238], [1.804, 0.98, 8.362], [0.272, 5.973, 10.364], [3.583, 2.873, 5.582], [0.832, 9.074, 6.244], [8.924, 1.117, 9.786], [8.568, 6.41, 6.804], [1.898, 10.281, 9.492], [7.041, 9.083, 7.8], [3.903, 4.361, 7.879], [4.667, 8.006, 11.468], [1.005, 6.893, 7.917], [4.42, 4.039, 6.365], [9.868, 6.897, 5.915], [5.351, 5.695, 12.346], [5.491, 2.399, 11.0], [9.535, 0.22, 5.236], [8.294, 2.97, 7.865], [4.098, 3.071, 10.466], [2.363, 1.384, 11.475], [8.001, 0.454, 5.768], [0.483, 0.132, 5.97], [3.167, 1.306, 5.791], [6.786, 10.088, 5.03], [8.024, 4.979, 6.181], [1.673, 5.444, 10.96], [6.423, 3.229, 12.023], [8.043, 3.173, 12.078], [7.524, 7.674, 7.046], [7.779, 2.079, 5.59], [0.487, 0.898, 7.417], [7.027, 8.971, 9.372], [5.177, 1.456, 19.81], [7.997, 10.326, 7.298], [5.934, 3.531, 6.572], [3.774, 6.914, 6.001], [8.05, 2.451, 9.397], [2.507, 2.732, 10.546], [3.544, 7.409, 13.893], [7.532, 3.424, 6.514], [2.15, 6.035, 12.336], [3.947, 5.738, 8.752], [5.308, 9.598, 5.641], [4.627, 8.132, 5.29], [0.841, 7.464, 6.393], [4.285, 0.281, 5.224], [6.456, 2.086, 9.71], [4.73, 9.586, 13.619], [8.294, 9.626, 11.512], [9.136, 0.495, 11.29], [4.343, 5.45, 5.537], [10.288, 6.802, 9.085], [5.634, 6.703, 11.144], [8.496, 3.553, 10.542], [8.934, 3.096, 15.683], [1.582, 3.838, 11.214], [2.72, 5.699, 9.76], [0.176, 0.037, 11.52], [1.712, 0.873, 5.159], [8.068, 4.313, 14.901], [5.021, 1.147, 11.962], [3.811, 3.124, 21.963], [6.749, 1.492, 18.606], [0.184, 3.076, 17.999], [9.012, 8.37, 23.917], [1.445, 4.854, 18.408], [10.308, 3.119, 23.546], [2.397, 8.372, 22.445], [5.06, 3.12, 23.547], [6.532, 10.12, 22.155], [9.371, 10.103, 19.948], [0.614, 4.952, 16.362], [9.061, 6.619, 21.96], [9.467, 6.63, 19.861], [9.011, 1.372, 23.917], [10.308, 6.619, 23.545], [10.31, 10.118, 23.546], [7.645, 1.37, 22.442], [3.915, 6.51, 19.766], [2.372, 10.155, 15.534], [3.911, 3.105, 19.701], [2.722, 1.46, 20.365], [9.06, 10.118, 21.96], [3.762, 8.372, 23.921], [6.733, 4.895, 18.784], [3.139, 8.37, 20.211], [3.762, 4.876, 23.921], [2.396, 4.873, 22.446], [6.887, 8.321, 18.408], [7.979, 3.138, 18.495], [0.953, 4.87, 23.968], [3.762, 1.373, 23.92], [9.012, 4.871, 23.918], [1.283, 6.622, 22.156], [2.978, 6.315, 18.0], [9.062, 3.12, 21.959], [6.205, 8.369, 23.965], [9.736, 8.817, 16.069], [6.534, 3.119, 22.157], [5.541, 3.297, 17.992], [5.06, 10.119, 23.546], [4.352, 10.474, 16.588], [4.732, 8.535, 16.077], [6.204, 1.369, 23.968], [6.543, 4.073, 15.349], [1.283, 3.12, 22.158], [1.283, 10.122, 22.157], [7.646, 4.87, 22.442], [10.377, 8.435, 20.014], [2.395, 1.371, 22.446], [9.966, 6.689, 16.499], [0.302, 6.606, 18.298], [7.645, 8.37, 22.442], [3.807, 10.297, 19.843], [2.619, 4.907, 20.237], [3.829, 5.204, 15.429], [3.811, 10.121, 21.962], [5.059, 6.619, 23.546], [6.532, 6.619, 22.155], [3.812, 6.622, 21.961], [5.165, 4.758, 20.05], [7.247, 8.416, 16.4], [0.954, 8.37, 23.969], [4.336, 1.657, 15.355], [10.459, 1.213, 19.843], [9.485, 2.925, 19.854], [2.917, 3.468, 17.998], [7.91, 5.004, 20.344], [0.954, 1.369, 23.97], [8.255, 6.508, 18.137], [6.204, 4.868, 23.968], [7.798, 8.3, 20.228], [8.651, 1.655, 12.333], [0.971, 9.592, 16.677], [6.199, 8.46, 14.66], [3.718, 5.343, 13.343], [7.915, 1.319, 20.336], [8.453, 4.109, 13.315], [3.243, 6.999, 16.016], [10.182, 0.826, 16.249], [3.706, 3.25, 13.379], [4.774, 3.575, 16.091], [3.084, 0.163, 18.01], [10.475, 4.735, 19.926], [8.64, 5.756, 15.332], [3.742, 1.389, 13.453], [9.526, 8.104, 9.772], [6.302, 0.748, 16.786], [8.163, 10.194, 18.26], [8.241, 10.316, 16.155], [1.35, 7.667, 16.037], [7.198, 10.018, 14.441], [5.654, 6.743, 18.632], [5.388, 9.611, 18.668], [0.262, 2.822, 16.138]]}, "structure_after_r2SCAN": {"cell_angstrom": [10.5, 10.5, 29.0], "elements": "O Si O Si O O O O O O Si O Si O O O O Si O Si O O O Si O O Si O O O O Si Si Si O O Si O Si O O O O O O O Si Si Si O Si O Si Si O Si O O O O Si O Si Si O O O O O O Si O O Hf O O Hf Hf Hf Hf O Hf O O Hf O Hf Hf Hf Hf O Hf O O O Hf O O Hf Hf O O O O O O O O O O O Hf Hf O O O O O Hf O Hf Hf O Hf Hf O O O Hf O O O O O O O Hf O O O O O O O Te Te Sc O O Sc O O Sc O O O Te O O O Sc O O O O Te", "tags": "0111001110100100101001000110011000001110001100011101000001111011111110112112122221121222211112211221122221221212112122212112111222211211111212111111111111111111111111", "positions_angstrom": [[3.092, 1.121, 7.396], [8.139, 8.446, 10.426], [5.378, 5.998, 9.523], [4.1, 8.608, 12.531], [2.183, 6.984, 5.605], [3.866, 6.94, 7.646], [1.813, 2.387, 9.152], [7.333, 7.184, 11.058], [2.756, 9.438, 12.004], [9.058, 6.115, 8.314], [1.839, 10.449, 11.124], [5.565, 9.463, 7.238], [1.804, 0.98, 8.362], [0.303, 6.012, 10.364], [3.583, 2.873, 5.582], [0.832, 9.074, 6.244], [9.013, 1.155, 9.797], [8.568, 6.41, 6.804], [1.932, 10.298, 9.496], [7.041, 9.083, 7.8], [3.903, 4.361, 7.879], [4.764, 7.984, 11.185], [1.005, 6.893, 7.917], [4.42, 4.039, 6.365], [9.868, 6.897, 5.915], [5.445, 5.681, 12.16], [5.557, 2.48, 10.953], [9.535, 0.22, 5.236], [8.294, 2.97, 7.865], [4.148, 3.133, 10.422], [2.435, 1.44, 11.474], [8.001, 0.454, 5.768], [0.483, 0.132, 5.97], [3.167, 1.306, 5.791], [6.786, 10.088, 5.03], [8.024, 4.979, 6.181], [1.697, 5.495, 10.995], [6.498, 3.259, 12.02], [8.12, 3.225, 12.087], [7.524, 7.674, 7.046], [7.779, 2.079, 5.59], [0.487, 0.898, 7.417], [7.058, 9.022, 9.372], [6.037, 1.571, 19.63], [7.997, 10.326, 7.298], [5.934, 3.531, 6.572], [3.774, 6.914, 6.001], [8.118, 2.479, 9.406], [2.554, 2.772, 10.527], [3.866, 7.502, 13.69], [7.532, 3.424, 6.514], [2.142, 6.058, 12.394], [3.947, 5.738, 8.752], [5.308, 9.598, 5.641], [4.627, 8.132, 5.29], [0.841, 7.464, 6.393], [4.285, 0.281, 5.224], [6.522, 2.131, 9.686], [5.237, 9.566, 13.254], [8.394, 9.654, 11.481], [9.247, 0.534, 11.3], [4.343, 5.45, 5.537], [10.298, 6.807, 9.073], [5.747, 6.682, 10.966], [8.557, 3.593, 10.54], [9.629, 3.376, 15.467], [1.616, 3.882, 11.168], [2.792, 5.776, 9.833], [0.284, 0.048, 11.565], [1.712, 0.873, 5.159], [8.637, 4.614, 14.895], [5.089, 1.235, 11.902], [4.667, 3.324, 21.618], [7.55, 1.659, 18.339], [1.034, 3.261, 17.65], [9.867, 8.57, 23.572], [2.244, 5.053, 18.121], [11.164, 3.319, 23.2], [3.253, 8.571, 22.099], [5.916, 3.319, 23.202], [7.388, 10.319, 21.81], [10.182, 10.276, 19.59], [1.364, 5.141, 16.013], [9.916, 6.818, 21.614], [10.258, 6.814, 19.516], [9.867, 1.572, 23.572], [11.164, 6.818, 23.2], [11.165, 10.318, 23.201], [8.501, 1.569, 22.096], [4.76, 6.694, 19.436], [3.067, 10.39, 15.326], [4.773, 3.268, 19.404], [3.548, 1.669, 20.026], [9.916, 10.318, 21.615], [4.618, 8.572, 23.576], [7.536, 5.055, 18.336], [3.989, 8.564, 19.878], [4.618, 5.076, 23.576], [3.252, 5.072, 22.1], [7.702, 8.503, 18.032], [8.794, 3.3, 18.18], [1.808, 5.07, 23.622], [4.618, 1.572, 23.575], [9.868, 5.071, 23.573], [2.139, 6.821, 21.811], [3.744, 6.52, 17.725], [9.918, 3.32, 21.614], [7.061, 8.568, 23.62], [10.419, 9.042, 15.823], [7.389, 3.319, 21.811], [6.302, 3.332, 17.859], [5.915, 10.318, 23.201], [5.173, 10.685, 16.3], [5.383, 8.718, 15.723], [7.06, 1.569, 23.623], [7.313, 4.642, 15.862], [2.138, 3.32, 21.813], [2.139, 10.321, 21.812], [8.502, 5.069, 22.097], [11.189, 8.617, 19.653], [3.251, 1.571, 22.101], [10.706, 6.934, 16.182], [1.092, 6.739, 17.972], [8.501, 8.57, 22.097], [4.641, 10.496, 19.508], [3.453, 5.065, 19.895], [4.444, 5.364, 15.215], [4.667, 10.321, 21.617], [5.915, 6.819, 23.2], [7.388, 6.819, 21.81], [4.667, 6.822, 21.616], [5.997, 4.965, 19.678], [7.91, 8.652, 16.011], [1.81, 8.57, 23.624], [5.018, 1.906, 15.052], [11.285, 1.38, 19.475], [10.315, 3.09, 19.513], [3.82, 3.729, 17.592], [8.699, 5.257, 19.935], [1.81, 1.569, 23.624], [9.079, 6.769, 17.735], [7.06, 5.068, 23.622], [8.616, 8.508, 19.877], [8.776, 1.718, 12.33], [1.61, 9.903, 16.416], [6.776, 8.648, 14.274], [3.856, 5.425, 13.238], [8.777, 1.508, 20.009], [8.486, 4.198, 13.311], [3.907, 7.22, 15.778], [10.898, 1.022, 15.832], [3.63, 3.355, 13.26], [5.281, 3.799, 16.089], [3.956, 0.536, 17.704], [11.294, 4.904, 19.623], [9.434, 6.012, 14.96], [3.934, 1.544, 13.438], [9.58, 8.154, 9.699], [7.075, 1.02, 16.468], [8.924, 10.389, 17.908], [8.874, 10.524, 15.772], [2.052, 7.969, 15.843], [7.626, 10.282, 14.143], [6.461, 6.944, 18.277], [6.163, 9.798, 18.248], [0.977, 3.13, 15.775]]}, "run_times": ["melt and quench of 2 cells with the learned potential PET-MAD, 64 runs (166 atoms): 2,055 to 4,814 s each on 4 vCPUs (AMD EPYC, Intel Xeon).", "r²SCAN relaxation, 128 runs (166 atoms): 116 to 928 s each on 16 vCPUs (AMD EPYC, Intel Xeon).", "HSE06 single point, 4 runs (166 atoms): 445 to 542 s each on 16 vCPUs (AMD EPYC)."]}